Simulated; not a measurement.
{"material": "amorphous Zn₄₈Ge₃₀Ga₂₂ oxide", "nominal_atomic_percent": {"Ga": 9.13, "Ge": 12.45, "O": 58.51, "Zn": 19.92}, "how_its_cells_were_made": "The learned potential PET-MAD-S 1.6 cooled 6 melts of about 100 atoms (starting temperature 3300 to 3600 K) at 73 to 80 K/ps, with its pressure corrected to DFT's, to 45% of their starting temperature, and then to 300 K in a few ps. VASP, in r²SCAN+rVV10 without spin, then relaxed each glass's atoms and volume at 0 K. Springs kept the hot anions from pairing. So fast a quench leaves more disorder than a real glass has, and the composition may really crystallise or unmix.", "cell": "Number 2 of 6. One cell's values scatter about the glass's.", "atoms_in_the_cell": {"Ga": 8, "Ge": 13, "O": 58, "Zn": 20}, "structure": {"method": "A learned potential's quench, last relaxed in r²SCAN+rVV10 by our DFT code.", "cubic_cell_side_angstrom": 10.783, "positions_angstrom": {"Ga": [[8.39, 4.48, 5.92], [5.55, 4.32, 4.75], [3.9, 8.35, 5.72], [6.2, 0.01, 7.08], [8.75, 7.61, 7.12], [9.34, 10.57, 5.86], [5.91, 8.03, 0.57], [5.23, 10.55, 10.15]], "Ge": [[2.21, 0.03, 5.42], [3.78, 4.33, 1.92], [8.92, 3.04, 0.63], [0.72, 8.66, 1.7], [6.24, 9.71, 4.45], [4.9, 2.78, 10.09], [1.56, 4.41, 8.13], [5.78, 7.66, 8.31], [2.73, 8.89, 10.08], [0.77, 4.3, 5.12], [9.89, 0.68, 9.07], [7.62, 6.8, 4.13], [8.72, 9.72, 0.65]], "O": [[9.88, 8.96, 6.65], [6.02, 6.16, 4.42], [7.4, 2.98, 1.5], [8.34, 5.91, 2.81], [1.18, 2.74, 7.91], [0.02, 7.36, 0.74], [5.03, 1.42, 0.4], [5.1, 9.82, 5.93], [3.41, 6.72, 4.96], [2.1, 9.48, 0.9], [7.48, 10.28, 5.8], [4.73, 8.78, 3.77], [4.21, 4.19, 0.18], [3.17, 5.91, 2.25], [9.3, 6.84, 8.64], [10.18, 9.86, 1.73], [9.0, 4.76, 0.19], [8.14, 4.11, 7.7], [2.27, 9.16, 6.03], [6.3, 1.81, 6.59], [7.91, 8.2, 0.78], [1.52, 8.28, 8.98], [1.3, 8.35, 3.27], [5.32, 4.64, 6.64], [6.46, 3.31, 9.55], [3.93, 2.36, 8.72], [9.19, 10.0, 9.76], [5.27, 4.01, 2.79], [3.78, 7.62, 10.64], [0.75, 0.19, 8.83], [2.76, 0.27, 3.75], [3.51, 10.31, 9.4], [5.19, 9.71, 1.11], [1.21, 2.71, 4.54], [2.62, 3.04, 2.12], [10.07, 3.78, 5.88], [0.51, 0.26, 5.87], [1.56, 5.14, 6.44], [8.59, 6.35, 5.6], [9.19, 2.15, 9.86], [0.46, 5.09, 9.27], [6.17, 0.52, 3.64], [4.03, 3.29, 4.99], [7.32, 3.68, 4.7], [10.19, 2.46, 1.71], [5.88, 6.21, 9.28], [5.99, 8.8, 9.64], [4.26, 7.6, 7.44], [3.14, 5.06, 8.45], [3.07, 1.03, 6.54], [7.49, 8.53, 3.88], [6.97, 7.99, 7.11], [8.05, 0.38, 1.33], [6.39, 0.44, 8.83], [0.63, 5.18, 3.62], [9.13, 1.05, 4.5], [9.19, 1.04, 7.47], [5.83, 6.51, 1.51]], "Zn": [[3.69, 9.86, 2.42], [9.5, 0.85, 2.68], [6.38, 1.25, 1.83], [7.29, 1.72, 4.83], [3.07, 2.19, 3.86], [9.05, 6.55, 1.15], [2.43, 1.14, 8.43], [0.06, 2.05, 6.44], [1.95, 6.63, 3.68], [3.99, 5.89, 9.94], [9.29, 4.91, 9.01], [0.84, 9.33, 7.47], [6.34, 4.72, 8.21], [3.7, 5.72, 6.64], [0.2, 7.03, 9.57], [4.71, 6.89, 3.12], [0.77, 3.44, 2.56], [7.46, 2.17, 8.24], [6.85, 4.84, 1.9], [4.44, 2.58, 6.76]]}}, "density": {"method": "The volume that VASP's r²SCAN+rVV10 gave after the learned potential's quench.", "known_error": "It was 4% from the measured density (root mean square) in 45 oxide glasses and dense films.", "g_per_cm3": 4.95}, "thermal_conductivity": {"method": "Calculated by the harmonic theory of Allen and Feldman, in r²SCAN+rVV10 without spin, by our plane-wave PAW DFT code. That relaxed the cell's atoms again at its volume, to 0.003 eV/Å, and found its force constants by perturbation theory, at 500 eV and Γ. They were interpolated to 4×4×4 wavevectors, with the long-ranged forces of the Born charges. A mode's diffusivity sums its couplings to the others by the heat flux, and we gave that sum's delta function a Gaussian's standard deviation of 1 meV, which is four spacings of the lower half of the modes. The modes have Bose–Einstein statistics, and the structure is frozen at every temperature. Anharmonicity, the long free paths of sound waves, any electrons' heat and a film's interfaces are left out.", "known_error": "It usually reads low, and it failed its check on films. For about 55 bulk oxide glasses at room temperature, it gave a median 0.8 of the measured value, and 0.65 to 1.1 for eight in ten. About a quarter of those were measured as diffusivities, which we multiplied by our own heat capacities. For 19 oxide and nitride films the median was 0.8 too, but that range was 0.5 to 1.6, and it predicted the changes between one laboratory's films no better than assuming none. In–Zn and In–Ga–Zn oxides read 0.45 to 0.75, and no oxide of Hf or Zr could be checked. Other temperatures are nearly unchecked, and the cold values can be much lower still, as Si₃N₄'s was at 100 K.", "at_300_k_w_per_m_k": 0.687, "along_x_y_and_z_at_300_k_w_per_m_k": [0.67, 0.734, 0.656], "by_temperature_w_per_m_k": {"100 K": 0.411, "150 K": 0.528, "200 K": 0.601, "250 K": 0.652, "300 K": 0.687, "400 K": 0.731, "500 K": 0.755, "600 K": 0.77}}, "dielectric_response": {"method": "Perturbation theory in r²SCAN+rVV10 by our DFT code, on a shifted 2×2×2 mesh, with the ions' part from the harmonic modes at Γ. One soft mode can dominate that part in a cell.", "known_error": "These weren't themselves checked against measurements. In 356 oxide cells both constants were a median 2% above those of a method in VASP, whose static constant erred by about 25% against measured oxides. That one was 1.6 to 1.8 times too high for five of nine films with much La or Zr, and only 0.4 to 0.6 of the four highest measured constants, those of Nb₂O₅, SrTa₂O₆, LaLuO₃ and a bismuth borate.", "electronic_dielectric_constant": 3.47, "static_dielectric_constant": 9.73, "mean_born_charges_e": {"Ga": 2.92, "Ge": 3.26, "O": -1.88, "Zn": 2.15}}, "run_times": ["r²SCAN+rVV10 relaxation, perturbation theory with a field and Allen–Feldman sums in our DFT code (99 atoms): 576 s on 16 vCPUs (AMD EPYC)."]}